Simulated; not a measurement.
{"formula": "Sc5Pt6In", "space_group": "Immm", "property": "plasma frequency and Fermi velocity", "method": {"name": "r²SCAN", "program": "The DFT code and BoltzTraP2 26.3.1", "known_error": "In our tests on 28 metals, its plasma frequencies missed the measured ones by 13% in the median and were mostly too high, most of all in the magnets Fe and FeSn, at 1.7 and 2.6 times the measured."}, "notes": ["BoltzTraP2 interpolated the bands from 2800 irreducible k-points. The sums over the Fermi surface are at 300 K, without spin–orbit coupling. The plasma frequency is Drude's, unscreened. All electrons are taken to have one mean free path λ, which isn't calculated. Correlations that make electrons heavier are left out."], "values": {"plasma_frequency_eV": 4.95, "rms_fermi_velocity_1e5_m_per_s": 6.0, "resistivity_times_mean_free_path_1e-16_ohm_m2": 12.8, "lowest_plasma_frequency_eV": 4.15, "highest_plasma_frequency_eV": 6.03, "resistivity_times_mean_free_path_along_best_axis_1e-16_ohm_m2": 9.12, "resistivity_times_mean_free_path_along_worst_axis_1e-16_ohm_m2": 17.0}, "structure": {"cell": {"a": 4.632, "b": 6.599, "c": 13.893}, "sites": [["Sc", "2a", 0, 0, 0], ["Sc", "4i", 0, 0, 0.3401], ["Sc", "4j", 0.5, 0, 0.1685], ["Pt", "4h", 0, 0.2696, 0.5], ["Pt", "8l", 0, 0.2415, 0.1731], ["In", "2d", 0.5, 0, 0.5]], "relaxed_in": "r²SCAN", "starting_structure": "a calculated one from the Alexandria database"}, "ground_state": {"method": "r²SCAN", "program": "dft", "energy_above_hull_meV_per_atom": 4, "magnetic_order": "none"}, "notes_on_the_results": {"notes": ["The plasma frequency is 6.03 eV along b, 4.45 along a and 4.15 along c, with a root mean square of 4.95. On their own k-mesh, these sums have 0.46 states per eV and atom at the Fermi level.", "The resistivity times λ is 9.12 × 10⁻¹⁶ Ω m² along b, 15.0 along a and 17.0 along c, with a harmonic mean of 12.8."]}, "run_times": {"this_property": ["r²SCAN single point with band energies, 12 runs (12 atoms, 192 k-points): from 5 s (bands at 66 k-points) to 38 s (bands at 438 k-points) on 16 vCPUs, summing to 5.0 min.", "BoltzTraP2, band interpolation and Boltzmann transport, 5 runs (12 atoms, 7 bands): from 6 s (66 irreducible k-points) to 49 s (2,800 irreducible k-points) on 4 vCPUs (Intel Xeon), summing to 83 s.", "Together these used 86 vCPU-minutes."]}}